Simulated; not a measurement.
{"formula": "TiS2", "space_group": "P-3m1", "property": "Raman spectrum", "method": {"name": "harmonic modes at Γ, from force constants by displacements in r²SCAN+rVV10, and Born charges and Raman tensors by perturbation theory in r²SCAN, with Placzek's formula for a powder's areas at 532 nm and 300 K, off resonance", "program": "The DFT code, with our own scripts for the modes, their symmetries and their areas", "known_error": "In our tests on 40 insulators, half of 110 measured Raman lines were met within 1.4%, and nine in ten within 7%."}, "notes": ["Strongest means of largest area. Widths aren't calculated, and a narrow line may stand taller."], "caution": "Some of these results are doubtful; see the notes after them.", "structure": {"cell": {"a": 3.411, "c": 5.74}, "sites": [["Ti", "1a", 0, 0, 0], ["S", "2d", "1/3", "2/3", 0.2448]], "relaxed_in": "r²SCAN+rVV10", "starting_structure": "a measured one from the Crystallography Open Database"}, "values": {"lines_allowed_by_symmetry": 2, "strongest_line_cm-1": null, "strongest_line_percent_of_area": null, "strongest_line_efficiency_1e-9_per_cm_per_sr": null, "total_efficiency_1e-9_per_cm_per_sr": null, "lines": [{"frequency_cm-1": 250, "symmetry": "Eg", "area_percent_of_strongest": null, "kinetic_energy_and_motion": "S 100%"}, {"frequency_cm-1": 343, "symmetry": "A1g", "area_percent_of_strongest": null, "kinetic_energy_and_motion": "S 100%"}], "optical_modes_by_where_symmetry_allows_them": {"Raman": "A1g + Eg", "infrared": "A2u + Eu"}, "mean_electronic_permittivity": 16.1}, "measured": ["Measured: electronic permittivity 13.7 (in the basal plane, infrared reflectivity)."], "ground_state": {"method": "r²SCAN+rVV10", "program": "dft", "energy_above_hull_meV_per_atom": 0, "magnetic_order": "none"}, "notes_on_the_results": {"notes": ["In r²SCAN+rVV10 the crystal has almost no gap, so any laser would be in resonance.", "In r²SCAN+rVV10 the least direct gap is only 0.61 eV, which is too small for us to rely on a response of third order. So the lines' areas are unsettled, and nothing that rests on them counts as a value.", "By the unsettled areas, the line of largest area, at 343 cm⁻¹ and of symmetry A1g, has an efficiency of 27188 × 10⁻⁹ per cm and steradian, and 79% of the area of all the lines. Together, they have 34227 in the same unit.", "With a least direct gap of only 0.61 eV in r²SCAN+rVV10, the Raman strengths are rough, and in our test a gap of 1.2 eV gave ZnO the wrong strongest line. They grow fast as a gap narrows, so any error in the gap shows in them, and a laser of 2.33 eV that is near the real gap, or above it, gives other strengths, by resonance.", "In its harmonic spectrum, by frozen waves, a mode at Γ or on the zone's boundary is too soft, beside the calculation's noise, to be sure of its frequency or that it's real.", "The remaining notes are on the crystal's structure and ground state.", "In r²SCAN+rVV10, a gap as narrow as this crystal's is often half the real one, or less."]}, "run_times": {"this_property": ["r²SCAN+rVV10 finite-difference Γ-point phonons with their ground state (3 atoms, 847 k-points): 17 s on 16 vCPUs (Intel Xeon).", "r²SCAN DFPT permittivity and Born charges with their ground state (3 atoms, 847 k-points, 5,808-point k-mesh for the field's response in a reduced basis): 6.7 min on 4 vCPUs (Intel Xeon).", "r²SCAN DFPT Raman tensors and χ⁽²⁾ with their ground state (3 atoms, 196 k-points, 1,568-point k-mesh for the field's response in a reduced basis): 5.0 min on 16 vCPUs (Intel Xeon).", "Together these used 1.9 vCPU-hours."]}}